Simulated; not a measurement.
{"formula": "Mg2CdO3", "space_group": "Cc", "property": "surface energy and band edges", "of": {"face": "(0 1 0)", "termination": "MgCdO, with O at 0.16 Å beneath it as cut"}, "method": {"name": "r²SCAN on a slab, with HSE06 for the band edges that are marked so", "program": "dft", "known_error": "In our tests on ten faces, ionisation energies were on average 0.4 eV off in HSE06 and 0.8 in r²SCAN, and up to 1.1 and 1.7 too low (MgO), and seven faces' affinities 0.3 and 0.4 eV off on average, and up to 0.9 and 1.2; the surface energy is untested."}, "notes": ["The band edges are the crystal's own, and leave out the face's states in the gap.", "The cut breaks 6.4 Cd–O (2.19 Å) and 6.4 Mg–O (1.98 Å) bonds per nm², for the two new faces together.", "The slab is bare and stoichiometric. A learned potential (PET-OMat) chose its cut and starting positions, from which r²SCAN relaxed it, with its middle held. A reconstruction may have been missed.", "The remaining notes are on the crystal's structure and ground state.", "The gap of an oxide of Zn, Cd, In or tetravalent Sn in r²SCAN is often half the real one."], "caution": "The crystal's structure or ground state is in some doubt; see the notes after the results.", "structure": {"cell": {"a": 5.773, "b": 10.069, "c": 5.73, "beta": 108.78}, "sites": [["Mg", "4a", 0, 0.0827, 0], ["Mg", "4a", 0.0006, 0.2448, 0.4994], ["Cd", "4a", 0.0028, 0.4135, 0.0071], ["O", "4a", 0.3568, 0.0992, 0.1043], ["O", "4a", 0.362, 0.2666, 0.6335], ["O", "4a", 0.4041, 0.4187, 0.1359]], "relaxed_in": "r²SCAN", "starting_structure": "a calculated one from the Alexandria database", "slab": {"atoms": 48, "thickness_A": 20.1, "surface_cell": {"a": 5.73, "b": 5.77, "gamma": 108.8}}}, "values": {"surface_energy_J_per_m2": 1.26, "ionisation_energy_eV": 5.92, "electron_affinity_eV": 3.69, "ionisation_energy_hse06_eV": 6.57, "electron_affinity_hse06_eV": 3.37, "gap_at_face_eV": 1.97, "filled_surface_states_above_valence_top_eV": 0.27, "tensile_surface_stress_averaged_over_directions_N_per_m": -0.7, "outer_atoms_move_out_from_slab_middle_A": {"Cd": -0.14, "Mg": -0.18, "O": -0.06}}, "ground_state": {"method": "r²SCAN", "program": "dft", "energy_above_hull_meV_per_atom": 126, "magnetic_order": "none"}, "notes_on_the_results": {"notes": ["The remaining notes are on the crystal's structure and ground state.", "Another structure of this formula, one from OQMD in space group P-3m1, lies 72 meV per atom below the crystal."]}, "run_times": {"this_property": ["The learned potential PET-OMat, first guess at the structure, which DFT may not use (12 atoms): 13 s on 4 vCPUs (AMD EPYC).", "The learned potential PET-OMat, screening and relaxations of candidate slabs, 5 runs (at most 128 atoms): from 58 s (1 face) to 6.2 min (14 faces) on 16 vCPUs (AMD EPYC), summing to 13 min.", "r²SCAN relaxation in a fixed cell, 4 runs (cell with vacuum): from 12 s (36 atoms, 9 k-points, 4 steps) to 59 s (120 atoms, 3 k-points, 4 steps) on 16 vCPUs (AMD EPYC), summing to 2.1 min.", "r²SCAN single point, 17 runs: from 15 s (36 atoms, 16 k-points, cell with vacuum) to 2.7 min (60 atoms, 100 k-points, cell with vacuum) on 16 vCPUs (AMD EPYC), summing to 17 min.", "r²SCAN single point, 6 runs: from 11 s (12 atoms, 80 k-points) to 27 s (36 atoms, 9 k-points, cell with vacuum) on 4 vCPUs (AMD EPYC), summing to 1.9 min.", "r²SCAN single point with band energies, 2 runs (cell with vacuum): 69 s (48 atoms, 16 k-points, bands at 38 k-points) and 4.0 min (120 atoms, 8 k-points, bands at 22 k-points) on 16 vCPUs (AMD EPYC).", "r²SCAN single point with band energies, 2 runs (12 atoms, bands at 1 k-point): 10 s (45 k-points) and 12 s (4×4×4 k-mesh) on 4 vCPUs (AMD EPYC).", "HSE06 single point (12 atoms, 4×4×4 k-mesh): 22 s on 16 vCPUs (AMD EPYC).", "HSE06 single point, 2 runs (cell with vacuum): 48 s (36 atoms, 9 k-points) and 2.4 min (84 atoms, 3 k-points) on 16 vCPUs (AMD EPYC).", "Together these used 11 vCPU-hours.", "These runs were for 7 cuts of its faces together."]}}